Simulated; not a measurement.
{"formula": "Cs2CaCoCl6", "space_group": "Fm-3m", "property": "effective masses", "method": {"name": "r²SCAN+U+rVV10 without spin–orbit coupling or phonons, as the bare bands' conductivity masses, averaged over each edge's carriers at 300 K", "program": "The DFT code and BoltzTraP2 26.3.1"}, "notes": ["The distance to the next band is the least at one k-point, among the states within 0.1 eV of the edge.", "The masses are averaged over magnetic domains.", "The moments are held in their order, which a real crystal may have lost at 300 K. Another order, even of nearly the same energy, can halve or double a heavy mass.", "These masses can depend strongly on the U, and with the same U two codes differed by a quarter in one of our tests. Real carriers in such a crystal may hop as small polarons, which are left out.", "The remaining notes are on the crystal's structure and ground state.", "In our tests on five chlorides and bromides, the gap in r²SCAN with a U was up to 1.5 eV too narrow.", "r²SCAN+U+rVV10 can choose the wrong magnetic order, or give one to a crystal that really has none."], "caution": "Some of these results are doubtful; see the notes after them.", "structure": {"cell": {"a": 10.315}, "sites": [["Cs", "8c", 0.25, 0.25, 0.25], ["Ca", "4a", 0, 0, 0], ["Co", "4b", 0.5, 0.5, 0.5], ["Cl", "24e", 0.2614, 0, 0]], "relaxed_in": "r²SCAN+U+rVV10 (U = 2.3 eV on Co)", "starting_structure": "a calculated one from the Alexandria database"}, "values": {"electron_mass_mₑ": 37, "electron_density_of_states_mass_mₑ": 11, "effective_density_of_conduction_states_at_300_K_per_cm3": 8.9e+20, "distance_to_the_next_conduction_band_of_its_spin_eV": 0.62, "hole_mass_mₑ": 4.6, "hole_density_of_states_mass_mₑ": 10, "effective_density_of_valence_states_at_300_K_per_cm3": 8.1e+20, "distance_to_the_next_valence_band_of_its_spin_eV": 0.0}, "ground_state": {"method": "r²SCAN+U+rVV10", "program": "dft", "energy_above_hull_meV_per_atom": 9, "magnetic_order": "antiferromagnetic"}, "notes_on_the_results": {"notes": ["HSE06 puts a band edge in another valley, so the masses may differ from these.", "The magnetic cell is twice as large as the crystal's primitive cell. That folds the bands, so the next band can be the same one, brought from another wavevector.", "The remaining notes are on the crystal's structure and ground state.", "The spins lie 7.3 Å or more apart and hardly couple, so they would be paramagnetic at all but the lowest temperatures."], "on_the_method": {"known_error": "We have no test on magnets or on bands as narrow as its electrons' and holes', whose masses depend strongly on the functional and the U, and whose real carriers often hop as small polarons."}}, "run_times": {"this_property": ["r²SCAN+U+rVV10 single point with band energies, 6 runs (20 atoms, 108 k-points, spin-polarised): from 29 s (bands at 7 k-points) to 2.1 min (bands at 320 k-points) on 16 vCPUs (Intel Xeon), summing to 8.6 min.", "BoltzTraP2, band interpolation and Boltzmann transport (20 atoms, 30 bands, 513 irreducible k-points): 20 s on 4 vCPUs (AMD EPYC).", "Together these used 2.3 vCPU-hours."]}}